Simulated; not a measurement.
{"formula": "Ag4HfSe4", "space_group": "I-42m", "property": "band gap under pressure", "method": {"name": "r²SCAN+rVV10, from cells of slightly less and more volume with the shape and atoms relaxed, at 0 K", "program": "dft", "known_error": "In our tests of r²SCAN on nine mostly stiff crystals without moments, the gap's dE/d ln V was on average 1.0 eV from the measured one and its dE/dP 7 meV per GPa, though a soft crystal's error per GPa can be many times that."}, "notes": ["The slopes leave out spin–orbit coupling, which can change them.", "The remaining notes are on the crystal's structure and ground state.", "r²SCAN+rVV10 puts Cu's and Ag's filled d levels too high, so such a compound's gap is typically 0.6 to 1.1 eV too narrow, and can close."], "caution": "Some of these results are doubtful; see the notes after them.", "values": {"gap_slope_with_pressure_meV_per_GPa": 32.9, "gap_slope_with_log_volume_eV": -1.58, "least_direct_gap_slope_with_log_volume_eV": -1.29, "hydrostatic_bulk_modulus_GPa": 48.1}, "structure": {"cell": {"a": 6.243, "c": 11.747}, "sites": [["Ag", "4c", 0, 0.5, 0], ["Ag", "4e", 0, 0, 0.2668], ["Hf", "2a", 0, 0, 0], ["Se", "8i", 0.2349, 0.2349, 0.125]], "relaxed_in": "r²SCAN+rVV10", "starting_structure": "a calculated one from the Alexandria database"}, "ground_state": {"method": "r²SCAN+rVV10", "program": "dft", "energy_above_hull_meV_per_atom": 95, "band_gap_eV": 1.23, "band_gap_with_spin_orbit_eV": 1.2, "magnetic_order": "none"}, "notes_on_the_results": {"notes": ["With 2% less and more volume (steps of 0.02 in ln V), and the shape and atoms relaxed, the pressure changes by +1.02 and −0.90 GPa, which is a bulk modulus of 48.1 GPa. Each 1% of volume changes a by 0.20% and c by 0.59%.", "The r²SCAN+rVV10 gap changes by +32 meV when squeezed and by −31 meV when stretched, so dE/d ln V is −1.58 eV and dE/dP is 32.9 meV per GPa.", "The least direct gap changes by +28 meV when squeezed and by −24 meV when stretched, so its dE/d ln V is −1.29 eV and its dE/dP is 26.8 meV per GPa.", "Its elastic constants didn't settle whether the structure is mechanically stable, and these results are for it with its symmetry kept."]}, "run_times": {"this_property": ["r²SCAN+rVV10 relaxation in a fixed cell, 7 runs (9 atoms, 200 k-points): from 8 s (1 step) to 16 s (4 steps) on 16 vCPUs (AMD EPYC), summing to 83 s.", "r²SCAN+rVV10 single point with band energies, 3 runs (9 atoms, bands at 33 k-points): from 15 s (75 k-points) to 15 s (36 k-points) on 4 vCPUs (AMD EPYC), summing to 45 s.", "Together these used 25 vCPU-minutes."]}}